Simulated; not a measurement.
{"formula": "Zn2Si2AsP3", "space_group": "C2", "property": "phonon spectrum", "method": {"name": "harmonic phonons by finite displacements in r²SCAN", "program": "The DFT code for the forces and phonopy 4.13 for the interpolation, with our own scripts for the force constants and sums", "known_error": "In our tests of r²SCAN on insulators without moments, the highest optical frequency at Γ, without any longitudinal shift, was typically 1.3% from the measured one (91 crystals) and the entropy at 298 K 1.2% (62), with nine in ten within about 6 and 4%, but one soft polar mode was 30% too low."}, "notes": ["The force constants are from frozen waves at 6 distinct wavevectors, on a superlattice that is at least 10 Å across.", "The LO–TO splitting is from Born charges and ε∞ found by perturbation theory with r²SCAN.", "The optical frequencies at Γ are without the shift of the longitudinal modes.", "The sums over the modes are given whether or not the crystal survives to each temperature, and leave out anharmonicity and thermal expansion.", "An instability between the calculated wavevectors could be missed, as could a weak one to a uniform strain.", "The Debye temperature is that of a Debye spectrum with the same mean frequency, and can lie far from the usual one, which rests on the sound waves.", "The dispersion's lines are in the reciprocal axes of the conventional cell, and run from Γ up to the wave that doubles the primitive cell. A point with * is interpolated, which is least sure for the lowest branches, and can make a real mode imaginary. At ζ = 0 the longitudinal modes have their shift for that direction.", "Wavevectors q are in the reciprocal axes of the conventional cell.", "The remaining notes are on the crystal's structure and ground state.", "The gap in r²SCAN is typically 20 to 30% too narrow, by our tests."], "structure": {"cell": {"a": 11.868, "b": 5.424, "c": 5.442, "beta": 116.99}, "sites": [["Zn", "4c", 0.1287, 0, 0.8703], ["Si", "4c", 0.1268, 0.5136, 0.3822], ["As", "2a", 0, 0.2696, 0], ["P", "2b", 0, 0.7427, 0.5], ["P", "4c", 0.2499, 0.7595, 0.268]], "relaxed_in": "r²SCAN", "starting_structure": "a calculated one from the Materials Project"}, "values": {"has_imaginary_modes": false, "highest_frequency_cm-1": 505, "optical_frequencies_at_gamma_cm-1": [100, 102, 130, 138, 167, 184, 223, 235, 250, 294, 316, 320, 332, 334, 348, 422, 432, 457, 457, 476, 484], "highest_longitudinal_frequency_at_gamma_cm-1": 505, "frequencies_at_zone_boundary_cm-1": {"q = (1/2, 1/2, 1/2)": [77, 84, 86, 91, 100, 109, 145, 167, 204, 220, 237, 249, 279, 307, 327, 330, 338, 355, 427, 443, 466, 469, 476, 484], "q = (1, 0, 0)": [81, 90, 91, 102, 108, 111, 127, 155, 200, 207, 239, 241, 270, 313, 320, 332, 346, 348, 416, 462, 466, 480, 483, 486], "q = (0, 0, 1/2)": [86, 100, 105, 113, 115, 135, 163, 163, 177, 198, 223, 239, 289, 302, 322, 332, 338, 346, 414, 440, 449, 471, 480, 492], "q = (1/2, 1/2, 0)": [87, 95, 102, 116, 120, 133, 150, 171, 192, 202, 228, 241, 272, 309, 310, 332, 339, 345, 419, 430, 463, 474, 482, 486], "q = (1, 0, 1/2)": [88, 92, 105, 112, 116, 141, 146, 174, 199, 205, 231, 243, 256, 299, 320, 329, 342, 346, 415, 437, 464, 475, 481, 485]}, "dispersion_cm-1": {"(ζ, 0, 0)": {"ζ = 0": [0, 0, 0, 100, 102, 130, 138, 167, 184, 223, 236, 250, 294, 316, 320, 332, 337, 355, 422, 435, 457, 460, 476, 498], "ζ = 1/4*": [24, 30, 48, 99, 104, 127, 136, 163, 179, 224, 237, 255, 291, 314, 319, 327, 341, 355, 420, 439, 459, 462, 477, 497], "ζ = 1/2*": [52, 54, 87, 99, 104, 121, 133, 159, 169, 226, 236, 261, 278, 314, 318, 326, 343, 354, 418, 447, 466, 467, 478, 495], "ζ = 3/4*": [72, 77, 96, 100, 108, 114, 131, 159, 173, 224, 237, 253, 269, 314, 319, 330, 344, 351, 417, 457, 468, 476, 479, 491], "ζ = 1": [81, 90, 91, 102, 108, 111, 127, 155, 200, 207, 239, 241, 270, 313, 320, 332, 346, 348, 416, 462, 466, 480, 483, 486]}, "(0, ζ, 0)": {"ζ = 0": [0, 0, 0, 100, 102, 130, 138, 167, 187, 225, 235, 250, 294, 316, 323, 332, 334, 348, 424, 432, 457, 457, 484, 497], "ζ = 1/4*": [57, 62, 86, 104, 106, 130, 135, 166, 184, 223, 231, 245, 295, 309, 317, 333, 334, 345, 425, 427, 457, 461, 484, 494], "ζ = 1/2*": [85, 99, 100, 108, 131, 137, 146, 165, 183, 221, 224, 236, 274, 307, 311, 332, 335, 349, 418, 432, 466, 468, 481, 488], "ζ = 3/4*": [87, 96, 97, 110, 115, 124, 132, 163, 206, 208, 232, 237, 265, 308, 318, 331, 340, 350, 416, 453, 471, 475, 478, 485], "ζ = 1": [81, 90, 91, 102, 108, 111, 127, 155, 200, 207, 239, 241, 270, 313, 320, 332, 346, 348, 416, 462, 466, 480, 483, 486]}, "(0, 0, ζ)": {"ζ = 0": [0, 0, 0, 100, 102, 130, 138, 168, 184, 223, 236, 252, 294, 316, 320, 332, 334, 353, 422, 434, 457, 473, 476, 487], "ζ = 1/8*": [30, 39, 54, 103, 104, 127, 135, 167, 182, 220, 236, 252, 295, 314, 318, 332, 336, 350, 420, 436, 455, 471, 478, 489], "ζ = 1/4*": [57, 71, 99, 106, 110, 126, 131, 167, 179, 213, 233, 248, 295, 307, 319, 335, 338, 345, 417, 439, 452, 469, 480, 490], "ζ = 3/8*": [77, 94, 103, 109, 121, 132, 144, 166, 177, 205, 227, 242, 291, 303, 321, 334, 338, 345, 415, 440, 450, 470, 481, 492], "ζ = 1/2": [86, 100, 105, 113, 115, 135, 163, 163, 177, 198, 223, 239, 289, 302, 322, 332, 338, 346, 414, 440, 449, 471, 480, 492]}}, "density_of_states": {"bin_width_cm-1": 40, "percent_of_modes": [0, 4, 17, 9, 7, 9, 7, 8, 14, 0, 6, 13, 6]}, "mean_frequency_cm-1": 270, "mean_frequency_by_element_cm-1": {"Zn": 155, "Si": 354, "As": 190, "P": 316}, "debye_temperature_of_the_mean_frequency_K": 517, "widest_gap_cm-1": 58, "branch_groups": [{"branches": 18, "range_cm-1": [0, 356], "kinetic_energy_percent": {"P": 37, "Zn": 33, "As": 16, "Si": 14}}, {"branches": 6, "range_cm-1": [414, 505], "kinetic_energy_percent": {"Si": 58, "P": 39}}], "zero_point_energy_meV_per_atom": 50.1, "vibrational_free_energy_meV_per_atom": {"50 K": 50, "100 K": 48, "200 K": 35, "298 K": 14, "600 K": -89, "1000 K": -285}, "vibrational_entropy_J_per_K_mol_atoms": {"50 K": 1.9, "100 K": 6.7, "200 K": 16.6, "298 K": 24.5, "600 K": 40.4, "1000 K": 52.8}, "isochoric_heat_capacity_J_per_K_mol_atoms": {"50 K": 4.2, "100 K": 10.3, "200 K": 18.0, "298 K": 21.2, "600 K": 23.9, "1000 K": 24.6}, "isochoric_specific_heat_at_298_K_J_per_g_K": 0.478, "mean_on_site_force_constant_N_per_m": {"Zn": 116, "Si": 238, "As": 198, "P": 207}, "rms_displacement_along_one_axis_at_298_K_Å": {"Zn": 0.094, "Si": 0.077, "As": 0.079, "P": 0.079}, "rms_displacement_along_one_axis_at_0_K_Å": {"Zn": 0.046, "Si": 0.047, "As": 0.039, "P": 0.047}, "rms_displacement_by_axis_at_298_K_Å": {"Zn": {"a": 0.095, "b": 0.094, "c": 0.093}, "Si": {"a": 0.076, "b": 0.078, "c": 0.078}, "As": {"a": 0.082, "b": 0.078, "c": 0.078}, "P": {"a": 0.078, "b": 0.079, "c": 0.078}}}, "ground_state": {"method": "r²SCAN", "program": "dft", "energy_above_hull_meV_per_atom": 4, "magnetic_order": "none"}, "notes_on_the_results": {"notes": ["The zone's boundary is listed only where a wave doubles the cell. The softest mode there has 55% of its kinetic energy on Zn and 33% on As."]}, "run_times": {"this_property": ["r²SCAN single point, 27 runs (8 atoms, 128 k-points): 13 to 21 s each on 4 vCPUs (AMD EPYC), summing to 7.5 min.", "r²SCAN single point, 87 runs (16 atoms, 64 k-points): 7 to 16 s each on 16 vCPUs (AMD EPYC), summing to 16 min.", "r²SCAN DFPT permittivity and Born charges with their ground state (8 atoms, 128 k-points, further k-points of its own for the field's response): 28 s on 16 vCPUs (AMD EPYC).", "phonopy, phonon spectrum and thermal properties from given force constants (8 atoms): 4 s on 4 vCPUs (AMD EPYC).", "phonopy, phonon density of states from given force constants (8 atoms): 3 s on 4 vCPUs (AMD EPYC).", "phonopy, phonon dispersion from given force constants (8 atoms): 2 s on 4 vCPUs (AMD EPYC).", "Together these used 4.8 vCPU-hours."]}}